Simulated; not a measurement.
{"formula": "Bi4Ta2O11", "space_group": "P-1", "property": "elastic stiffness", "method": {"name": "r²SCAN, from the stresses under strains of about 1% with the atoms relaxed, at 0 K", "program": "dft", "known_error": "In our tests of r²SCAN on semiconductors and insulators without moments, the bulk modulus was typically 6% from the measured one (167 crystals), and the shear modulus 4%, mostly too high (57)."}, "notes": ["The constants are the independent ones, in Voigt's notation, with x along a and y in the plane of a and b.", "The first three moduli are a polycrystal's, as Hill's means of Reuss's and Voigt's bounds, and they give the sound speeds and the Debye temperature. The hydrostatic bulk modulus is a single crystal's, in the limit of zero pressure. The minimum conductivity is Cahill's estimate of what vibrations alone would carry in the same solid fully disordered, at high temperature, and isn't the crystal's.", "An elastically stable crystal can still have unstable vibrations.", "The values leave out spin–orbit coupling.", "The remaining notes are on the crystal's structure and ground state.", "With spin–orbit coupling a gap in r²SCAN is usually too narrow, so it needn't be nearer the real one than the gap without."], "caution": "The crystal's structure or ground state is in some doubt; see the notes after the results.", "values": {"bulk_modulus_GPa": 87.7, "shear_modulus_GPa": 48.3, "young_modulus_GPa": 122, "poisson_ratio": 0.27, "elastically_stable": true, "elastic_constants_GPa": {"C11": 165, "C12": 57.7, "C13": 47.2, "C22": 266, "C23": 52.6, "C33": 125, "C44": 30.9, "C55": 36.1, "C66": 68.1, "C14": -4.7, "C15": -13.2, "C16": 0.3, "C24": -1.3, "C25": -6.7, "C26": 0.7, "C34": 1.6, "C35": -24.2, "C36": -3.2, "C45": -1.1, "C46": -6.9, "C56": 1.1}, "density_g_per_cm3": 9.22, "hydrostatic_bulk_modulus_GPa": 78.6, "bulk_modulus_bounds_GPa": [78.6, 96.7], "shear_modulus_bounds_GPa": [43.1, 53.6], "universal_anisotropy_index": 1.4, "bulk_over_shear_modulus": 1.81, "young_moduli_along_x_y_z_GPa": [140, 233, 94.3], "linear_compressibilities_along_x_y_z_per_TPa": [4.0, 1.67, 7.05], "longitudinal_sound_speed_km_per_s": 4.06, "transverse_sound_speed_km_per_s": 2.29, "mean_sound_speed_km_per_s": 2.55, "debye_temperature_K": 311, "minimum_lattice_thermal_conductivity_W_per_m_K": 0.81}, "measured": ["Measured on Bi4Ta2O11 (phase not stated): density 9.306 g/cm³ (from XRD lattice parameters)."], "structure": {"cell": {"a": 6.614, "b": 7.667, "c": 9.943, "alpha": 79.01, "beta": 89.57, "gamma": 89.87}, "sites": [["Bi", "2i", 0.0679, 0.0488, 0.3168], ["Bi", "2i", 0.1093, 0.5459, 0.3316], ["Bi", "2i", 0.249, 0.8733, 0.023], ["Bi", "2i", 0.2646, 0.375, 0.0196], ["Ta", "2i", 0.4105, 0.2025, 0.6907], ["Ta", "2i", 0.4155, 0.7031, 0.6864], ["O", "2i", 0.0409, 0.0874, 0.1048], ["O", "2i", 0.0949, 0.6132, 0.1179], ["O", "2i", 0.1315, 0.2574, 0.6513], ["O", "2i", 0.1315, 0.6566, 0.6732], ["O", "2i", 0.2832, 0.2692, 0.2623], ["O", "2i", 0.2862, 0.8542, 0.2628], ["O", "2i", 0.3428, 0.9464, 0.7131], ["O", "2i", 0.3884, 0.1756, 0.8947], ["O", "2i", 0.4125, 0.6333, 0.9013], ["O", "2i", 0.482, 0.4538, 0.6848], ["O", "2i", 0.494, 0.7825, 0.4998]], "relaxed_in": "r²SCAN", "starting_structure": "a calculated one from the Materials Project"}, "ground_state": {"method": "r²SCAN", "program": "dft", "energy_above_hull_meV_per_atom": 0, "magnetic_order": "none"}, "notes_on_the_results": {"notes": ["The remaining notes are on the crystal's structure and ground state.", "The ground state's band edges weren't searched for again with spin–orbit coupling, so its gap with that may be too wide.", "Without spin–orbit coupling, a wide gap in r²SCAN of an oxide of Bi is typically within about 10% of the measured edge of absorption."]}, "run_times": {"this_property": ["r²SCAN relaxation in a fixed cell for the elastic constants, 13 runs (34 atoms, 48 k-points): from 1.8 min (5 steps) to 9.1 min (13 steps) on 16 vCPUs, summing to 53 min."]}}